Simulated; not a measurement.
{"formula": "InGa7O12", "space_group": "P-1", "property": "point defect", "of": {"defect": "interstitial Ga"}, "method": {"name": "DD-RSH-CAM supercell at one k-point, with the atoms held where r²SCAN left them after a search in PBEsol, and corrected for its size", "program": "VASP 6.6.1, with our DFT code for the band gap and the permittivities, and pydefect 0.10.1 for the correction", "known_error": "This sort of defect wasn't checked systematically, but donors' levels deeper than 0.1 eV were 0.4 eV from measured ones on average, and anion vacancies' 0.2 eV."}, "notes": ["Charges from +3 to +1 were calculated, in a supercell of 120 atoms whose images lie 9.9 Å apart. There, at one mean-value k-point, away from Γ, VASP relaxed nine defect structures with PBEsol, and then, with r²SCAN, the best at each charge that the defect held. A relaxation stops, often at its first step in the second functional, once it is predicted to gain under 4 meV more in the first or 8 meV in the second, and that gain is counted. One that runs out of steps may have up to 50 meV left. The size correction (after Kumagai and Oba) uses a static permittivity of 9.9 to 12.3 by axis.", "Only its likeliest places were calculated, so a lower one may have been missed. Only the nearest neighbours are listed, so longer bonds may be left out.", "In our tests on nine oxides of Zn, Cd or main-group metals, DD-RSH-CAM's gap was always wider than the measured one, by 0.7 eV on average. So this gap may be too wide, and levels may lie nearer one edge or both than is given.", "The remaining notes are on the crystal's structure and ground state.", "The gap in r²SCAN is typically 20 to 30% too narrow, by our tests."], "caution": "Some of these results are doubtful; see the notes after them.", "structure": {"cell": {"a": 7.648, "b": 7.747, "c": 8.508, "alpha": 72.23, "beta": 75.52, "gamma": 67.08}, "sites": [["In", "2i", 0.0227, 0.2895, 0.2882], ["Ga", "2i", 0.0923, 0.0959, 0.7071], ["Ga", "2i", 0.1645, 0.6662, 0.0469], ["Ga", "2i", 0.2274, 0.4593, 0.4589], ["Ga", "2i", 0.2801, 0.0402, 0.0355], ["Ga", "2i", 0.3498, 0.8414, 0.4509], ["Ga", "2i", 0.4175, 0.4071, 0.7948], ["Ga", "2i", 0.4774, 0.2107, 0.2099], ["O", "2i", 0.0352, 0.3173, 0.536], ["O", "2i", 0.0561, 0.2724, 0.0384], ["O", "2i", 0.1259, 0.8711, 0.1334], ["O", "2i", 0.1369, 0.8988, 0.6093], ["O", "2i", 0.2163, 0.4606, 0.6877], ["O", "2i", 0.2259, 0.4456, 0.2201], ["O", "2i", 0.3023, 0.0197, 0.8104], ["O", "2i", 0.3021, 0.0537, 0.2687], ["O", "2i", 0.3708, 0.6182, 0.8786], ["O", "2i", 0.3724, 0.6361, 0.3702], ["O", "2i", 0.4452, 0.2248, 0.4411], ["O", "2i", 0.4649, 0.1912, 0.973]], "relaxed_in": "r²SCAN", "starting_structure": "an ordered model of a disordered alloy, made by putting other elements into a structure from the Materials Project or the Crystallography Open Database and relaxing it with the learned potential PET-OMat"}, "values": {"host_band_gap_eV": 5.41, "stable_charges": null, "transition_levels": [{"charges": "+3/+1", "above_valence_band_eV": 4.94, "below_conduction_band_eV": 0.47}, {"charges": "+1/0", "above_valence_band_eV": null, "below_conduction_band_eV": null}]}, "ground_state": {"method": "r²SCAN", "program": "our DFT code", "energy_above_hull_meV_per_atom": 7, "magnetic_order": "none"}, "notes_on_the_results": {"notes": ["VASP then ran DD-RSH-CAM on three of the defect's structures and on the perfect cell, with the atoms held. Those are the states that were stable in r²SCAN or might become so, and the hybrid hasn't tested any other charge. The valence-band top is the perfect cell's highest level, moved by r²SCAN's step from its k-point to the true top, and the gap of 5.4 eV is DD-RSH-CAM's by our DFT code. DD-RSH-CAM's share of exact exchange falls from 100% at short range to 26% at long range, which is the inverse of the crystal's electronic permittivity, and is half way between at 0.3 Å.", "The study in r²SCAN has these doubts. No charge more negative than +1 was calculated. The defect may rearrange again to take more carriers, so which of those are stable isn't known. The hybrid ran only on its structures, so a level beside a charge of 0 isn't settled here either.", "As the Fermi level rises through the gap, the defect's charge seems to go from +3 to +1, then 0. (+3/+1) lies 4.94 eV above the valence-band top and 0.47 eV below the conduction-band bottom. It takes more than one electron at once (negative U), and there the charge +2 lies 0.16 eV higher. (+1/0) is shallow: no supercell had that charge, and a hydrogen-like model with a calculated band mass of 0.26 free-electron masses binds it by roughly 0.03 eV. No negative state was found to be stable in the gap.", "Counting from the valence-band top, the study from r²SCAN's energies, in HSE06's gap of 3.9 eV, has (+3/+1) at 3.54 eV; (+1/0) shallow, about 0.03 eV from the conduction-band bottom by a hydrogen-like model. That puts (+3/+1) 0.39 eV below HSE06's conduction-band bottom. Not all of that study's levels are settled.", "At a charge of +3, it has 4 O at 1.80 to 1.89 Å, and one Ga atom has moved 1.4 Å away from it. At a charge of +1, it has 3 O at 1.88 to 2.04 Å.", "No run was made at a charge of 0, so a deeper state there isn't ruled out. No run was made at a negative charge, since the search stops where PBEsol shows no level of the defect's own for more electrons, so such a state isn't ruled out."]}, "run_times": {"this_property": ["Our DFT code, r²SCAN DFPT permittivity and Born charges with their ground state (40 atoms, 48 k-points, further k-points of its own for the field's response): 3.6 min on 16 vCPUs (AMD EPYC).", "Our DFT code, RPA@r²SCAN dielectric matrix at one q-point with its ground state (40 atoms, 1 k-point, 1,824 empty bands, 150 eV screening cutoff): 60 s on 16 vCPUs (AMD EPYC).", "Our DFT code, DD-RSH-CAM single point (40 atoms, 3×3×3 k-mesh): 4.1 min on 32 vCPUs (AMD EPYC).", "Our DFT code, r²SCAN single point (40 atoms, 3×3×3 k-mesh): 18 s on 4 vCPUs (Intel Xeon 6975P-C).", "Our DFT code, HSE06 single point (40 atoms, 3×3×3 k-mesh): 2.3 min on 32 vCPUs (AMD EPYC).", "Our DFT code, r²SCAN single point with band energies (40 atoms, 48 k-points, bands at 4 k-points): 41 s on 4 vCPUs (Intel Xeon 6975P-C).", "Our DFT code, r²SCAN DFPT Γ-point phonons, permittivity and Born charges with their ground state (40 atoms, 48 k-points, further k-points of its own for the field's response): 7.9 min on 16 vCPUs (AMD EPYC).", "pydefect, finite-size charge corrections, 15 runs: 2 to 3 s each on 4 vCPUs, summing to 35 s.", "Its runs, timed or not, include those on the perfect crystal, and the semilocal search for the defect's structures."]}}